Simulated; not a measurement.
{"fragment": "CH2CHC", "formula": "C3H3", "face": "Mo₃Si(110)", "about": "Part of a network of reactions for the thermal atomic layer deposition of Mo3Si on itself. The slab was cut from the crystal at rev-vdW-DF2's lattice (a = 4.891 Å), and is 6.7 Å thick, with its lowest 44% of atoms held and Si outermost. In rev-vdW-DF2 it had the lowest surface energy of 15 endings of 5 low-index faces that aren't polar, each in its smallest cell, at chemical potentials midway between those of the film's equilibria with its two neighbouring solids. In rev-vdW-DF2's tests of this slab with Cl, CO and an adatom, a finer k-mesh than the energies' moved an energy of adsorption by up to 0.008 eV (0.5%), a wider cell (where the site was the same) by 0.005 eV (0.3%), and more held layers by 0.05 eV (3.1%), where the percentages are of those energies' mean size.", "method": "Plane-wave PAW DFT. rev-vdW-DF2 made the structures and vibrations, from starts that learned potentials proposed, and r²SCAN+rVV10, optB88-vdW and RPBE are single points on those structures. optB88-vdW is close kin to rev-vdW-DF2, so their agreement shows little, and RPBE has no dispersion, so it binds large fragments too weakly. A star marks what is adsorbed. Each fragment is alone in its cell on a clean face, where a film that grows is crowded and rough. Energies are electronic, with no zero-point energy unless they say so. The slab is Mo48Si24, with its lowest 32 atoms held, in a cell of 1.35 nm² by 22.5 Å, with a dipole correction. Its k-mesh is 2×2 shifted for structures and 3×3 shifted for energies, which are extrapolated from a Gaussian smearing of 0.2 eV. Each energy had a search for lower electronic states. rev-vdW-DF2's also tested for a magnet, and the other methods have spin only where it found one. Free molecules and solids were relaxed in rev-vdW-DF2 too, in cells and meshes of their own, and each method has one cutoff for them and the slab. Atoms count as bonded within 1.22 times the sum of their covalent radii plus 0.1 Å, and hollows of different stacking aren't told apart. Wavenumbers are with the slab held still, so by the reduced mass the stretch of a bond to one of its atoms is too low, by up to about half where that atom is much the lighter.", "search": "The learned potential PET-MAD relaxed 112 starts, which were made by docking it at random sites. It then tried 64 changes to the lowest. Another learned potential relaxed 144 more starts. DFT relaxed 3 of the proposed structures.", "known_errors": ["Against 9 binding energies of H, O and small molecules on Ru, Rh and Ir, derived from measurements, the mean absolute error was 0.33 eV (29% of the mean size) in rev-vdW-DF2, 0.49 (43%) in r²SCAN+rVV10, 0.33 (29%) in optB88-vdW and 0.29 (25%) in RPBE. In rev-vdW-DF2, all of them were too strong. RPBE's error is mostly that of NH₃ and two alkanes, which it binds too weakly or not at all. In rev-vdW-DF2, 7 differences between them of over 0.2 eV (0.61 on average) were 25% off, and 100% had the right sign. So rev-vdW-DF2 missed our pass mark (0.2 eV and 25%, with differences under 50% off and 85% right in sign). Trends between faces are barely tested. No measured case had a halogen, a precursor or a large ligand, or was on Mo or a compound.", "A random 75 early fragments were searched again, about three times as hard and from another seed. In rev-vdW-DF2 that found a state over 0.1 eV lower (3% of a mean formation energy) in 6 of them, by at most 0.8 eV. The larger ones among them had had about 50 to 65 starts on PET-MAD, where later ones have 112."], "first_starts_that_became_something_else_on_PET-MAD": {"cyclo[CCH2CH]*": 1}, "formation_energy_eV": {"reaction": "3 CH4(g) → CH2CHC* + 4.5 H2(g)", "rev-vdW-DF2": 2.96, "r²SCAN+rVV10": 3.38, "optB88-vdW": 2.98, "RPBE": 3.95, "range": "0.99 eV, 30% of their mean size (0.42 eV without RPBE)", "signs": "agree"}, "in_rev-vdW-DF2": {"bonded": "C to 2 Mo and 1 Si; C to 1 Mo; C to 1 Si", "bonds_to_the_slab_Å": {"C1–Si(s)": [1.85], "C1–Mo(s)": [2.16, 2.26], "C2–Mo(s)": [2.4], "C4–Si(s)": [1.93]}, "own_bonds_Å": {"C1–C2": 1.4, "C2–H3": 1.1, "C2–C4": 1.52, "C4–H5": 1.1, "C4–H6": 1.1}, "bader_charge_e": -1.84, "bader_charges_e": {"C1": -1.18, "C2": -0.13, "H3": 0.04, "C4": -0.6, "H5": 0.03, "H6": 0.01}, "work_function_eV": {"clean": 4.7, "with_it": 4.5}, "d_band_centre_of_the_bonded_atoms_when_clean_eV": -0.28, "largest_move_of_a_slab_atom_Å": 0.2, "poses_and_their_eV_above_it_on_the_structures_mesh": [["C to 2 Mo and 1 Si; C to 1 Mo; C to 1 Si", 0.0], ["C to 2 Mo and 1 Si; C to 1 Mo; C to 1 Si", 0.03], ["C to 2 Mo and 1 Si; C to 1 Mo (×2)", 0.31]], "structure_Å": "C1 0.00 0.00 0.92; C2 1.03 -0.56 1.69; H3 0.84 -1.37 2.41; C4 2.30 0.26 1.88; H5 2.15 1.12 2.56; H6 3.13 -0.34 2.27; Mo(s) 0.93 -1.45 -0.54; Mo(s) 0.11 1.54 -0.58; Si(s) -1.53 -0.59 0.06; Si(s) 2.63 0.85 0.07"}, "run_times": ["a search for a fragment's poses with the learned potential PET-MAD (78 atoms): 343 s on 16 vCPUs (AMD EPYC).", "relaxations with a learned potential, and not DFT (78 atoms): 18 s on one shared H100.", "rev-vdW-DF2 relaxation of a slab, 4 runs (72 to 78 atoms): 31 to 154 s each on 16 vCPUs (AMD EPYC, Intel Xeon).", "rev-vdW-DF2 single point on a slab, with a search for lower electronic states, 3 runs (72 to 78 atoms): 19 to 782 s each on 16 vCPUs (AMD EPYC, Intel Xeon).", "r²SCAN+rVV10 single point on a slab, with a search for lower electronic states, 2 runs (72 to 78 atoms): 95 to 522 s each on 16 vCPUs (AMD EPYC, Intel Xeon).", "optB88-vdW single point on a slab, with a search for lower electronic states, 2 runs (72 to 78 atoms): 30 to 71 s each on 16 vCPUs (AMD EPYC, Intel Xeon).", "RPBE single point on a slab, with a search for lower electronic states, 2 runs (72 to 78 atoms): 39 to 62 s each on 16 vCPUs (AMD EPYC).", "rev-vdW-DF2 force constants of an adsorbate by finite differences in the DFT code (78 atoms): 513 s on 16 vCPUs (AMD EPYC)."]}